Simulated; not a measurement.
{"formula": "TlRhO2", "space_group": "P2_1/m", "property": "refractive index and optical absorption", "method": {"name": "r²SCAN+rVV10 by independent particles, moved to HSE06's gap, without excitons, local fields, phonons or spin–orbit coupling", "program": "dft"}, "notes": ["The onsets share the error of HSE06's gap. In our tests on 13 compounds of Ru, Rh or Os without moments, to which it gave under 2.3 eV, HSE06's gap was always wider than the measured one, by 0.35 eV on average.", "Coordinates of k are in the reciprocal axes of the conventional cell."], "caution": "Some of these results are doubtful; see the notes after them.", "values": {"refractive_index_at_long_wavelengths": 3.18, "electronic_permittivity": 10.1, "refractive_index_at_589_nm": 3.83, "refractive_index_at_589_nm_by_polarisation": {"at 25° from c": 3.39, "at 24° from a": 3.8, "along b": 4.24}, "birefringence_at_long_wavelengths": 0.481, "birefringence_at_589_nm": 0.85, "abbe_number": null, "onset_of_direct_absorption_at_1_per_μm_eV": 1.41, "onset_above_band_gap_eV": 0.45, "onset_of_direct_absorption_at_10_per_μm_eV": 1.87, "direct_absorption_at_589_nm_per_μm": 21, "efficiency_of_an_ideal_solar_cell_0.5_μm_thick_by_direct_absorption_percent": 18.9}, "structure": {"cell": {"a": 5.319, "b": 3.158, "c": 7.104, "beta": 90.9}, "sites": [["Tl", "2e", 0.2467, 0.25, 0.3989], ["Rh", "2e", 0.2469, 0.25, 0.9901], ["O", "2e", 0.5903, 0.25, 0.8614], ["O", "2e", 0.9227, 0.25, 0.1435]], "relaxed_in": "r²SCAN+rVV10", "starting_structure": "a calculated one from the Alexandria database"}, "ground_state": {"method": "r²SCAN+rVV10", "program": "dft", "energy_above_hull_meV_per_atom": 15, "magnetic_order": "none"}, "notes_on_the_results": {"notes": ["The shift to HSE06's gap, of 0.89 eV, is probably set by d or f levels. It would then be false for the other transitions, and this spectrum far from the real one.", "Every transition is moved up by 0.89 eV, which makes the least direct gap 1.39 eV, as in HSE06. The band gap in HSE06 is 0.96 eV, and without phonons nothing is absorbed between the two.", "The transition across r²SCAN+rVV10's least direct gap, at the zone-boundary point k = (0, 0, 0.5), is weak: its Kane energy 2|p|²/m is 0.13 eV, as a mean over polarisations. The first transition at that point whose mean Kane energy is 1 eV or more lies 2.78 eV higher.", "Some polarisation reaches 1 per μm at 1.39 eV, and at 1.78 eV all of them do, a spread of 0.40 eV. The first polarisation lies at 27° from a and the last at 23° from c, 87° apart.", "Up to 8 eV, the mean ε₂, smoothed by 0.1 eV, has peaks of 8.1 at 2.3 eV, 13 at 3.8 eV and 7.3 at 7.6 eV.", "Light of 589 nm lies above the direct gap, so the index there is the real part of a complex one, which we haven't tested and which can change fast with the wavelength. The mean index doesn't rise from 656 nm to 486, where it is 4.08 and 3.28, so it has no Abbe number.", "Sunlight (AM1.5G) offers 50.2 mA/cm² above the band gap of 0.96 eV, of which a film 500 nm thick on a mirror, with no reflection at its front, absorbs 30.9 by direct transitions. With only the radiative loss of a perfect absorber with that gap, a film's efficiency would be 18.9%. With so indirect a gap a real film also absorbs with a phonon's help, as silicon does, and could be far more efficient. That is as uncertain as the absorption near the edge.", "The shift exceeds the gap that it corrects, so the strength of the absorption near the edge is uncertain. Local fields would lower the index and the absorption most for light polarised perpendicular to its layers. In our tests on four layered semiconductors, that index less the one within the layers was 0.2 to 0.6 too high, so a large birefringence may be half the real one, and a small one many times too small or of the wrong sign. If p, d or f levels of Tl form a band edge, spin–orbit coupling mixes them, which can brighten a weak or forbidden transition, though not one that parity forbids, and can shrink the spread between polarisations.", "Spin–orbit coupling, which is left out, narrows the least direct gap by 0.06 eV, and may move the onsets by as much.", "The remaining notes are on the crystal's structure and ground state.", "The crystal's relaxation began in space group P2_1 with 8 atoms in the primitive cell, and ended within 0.03 Å of the higher symmetry of space group P2_1/m.", "In r²SCAN+rVV10, a gap as narrow as this crystal's is often half the real one, or less."], "on_the_method": {"known_error": "In our test on pyrite, in which so large a shift was set by d levels, this method put the edge of absorption over 1 eV too high."}}, "run_times": {"this_property": ["HSE06 single point with band energies (8 atoms, 120 k-points, bands at 8 k-points): 20 s on 16 vCPUs (Intel Xeon).", "HSE06 single point (8 atoms, 120 k-points): 16 s on 16 vCPUs (Intel Xeon).", "r²SCAN+rVV10 single point with independent-particle optics (8 atoms, 280 k-points, 140-point k-mesh for the optics, 78 bands, k·p interpolation between the k-points): 78 s on 4 vCPUs (Intel Xeon).", "r²SCAN+rVV10 single point with independent-particle optics (8 atoms, 280 k-points, 1 k-point for the optics, 22 empty bands): 59 s on 4 vCPUs (Intel Xeon).", "Together these used 19 vCPU-minutes."]}}